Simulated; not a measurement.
{"formula": "Mg4Rh5Zn", "space_group": "P4/mmm", "property": "electric field gradients and quadrupole couplings", "method": {"name": "r²SCAN", "program": "dft", "known_error": "In our tests on 74 crystals, 83 quadrupole couplings of various elements lay typically 10% from the measured ones, and within 25% four times in five, though small ones can be far off."}, "notes": ["The gradients are for atoms at rest. Vzz is the tensor's principal value of largest size. A coupling is the size of eQVzz/h, for the isotope's tabulated quadrupole moment Q (Stone, IAEA, INDC(NDS)-0833, 2021). A site's number counts its element's sites in the structure's order."], "caution": "Some of these results are doubtful; see the notes after them.", "structure": {"cell": {"a": 3.071, "c": 15.332}, "sites": [["Mg", "2g", 0, 0, 0.1015], ["Mg", "2g", 0, 0, 0.3046], ["Rh", "1c", 0.5, 0.5, 0], ["Rh", "2h", 0.5, 0.5, 0.2027], ["Rh", "2h", 0.5, 0.5, 0.4071], ["Zn", "1b", 0, 0, 0.5]], "relaxed_in": "r²SCAN", "starting_structure": "a calculated one from the Alexandria database"}, "values": {"sites": {"Mg1": {"Vzz_1e21_V_per_m2": -0.01}, "Mg2": {"Vzz_1e21_V_per_m2": 0.04, "asymmetry": 0.0, "isotope": "25Mg", "quadrupole_coupling_size_MHz": 0.204, "highest_NQR_line_MHz": 0.061}, "Rh1": {"Vzz_1e21_V_per_m2": 0.3, "asymmetry": 0.0}, "Rh2": {"Vzz_1e21_V_per_m2": null}, "Rh3": {"Vzz_1e21_V_per_m2": null}, "Zn": {"Vzz_1e21_V_per_m2": -0.23, "asymmetry": 0.0, "Vzz_axis": "along c", "isotope": "67Zn", "quadrupole_coupling_size_MHz": 0.686, "highest_NQR_line_MHz": 0.206}}}, "ground_state": {"method": "r²SCAN", "program": "dft", "energy_above_hull_meV_per_atom": 3, "magnetic_order": "none"}, "notes_on_the_results": {"notes": ["In 10²¹ V/m², Vzz comes out as +0.27 (asymmetry 0.00) at Rh2 and −0.17 (asymmetry 0.00) at Rh3. That isn't given as a value, since it changes much with the k-points.", "At Mg1, Mg2 and Rh1, a coarser mesh of k-points may change the gradient by up to a quarter, or by 0.04 × 10²¹ V/m² where it is small.", "At Mg1 the asymmetry comes out as 0.00, and 25Mg's coupling and highest NQR line as 0.028 and 0.008 MHz. Only Vzz is given as a value, and it shows only that the gradient is near zero, since in a metal so small a one may be mostly the k-mesh's noise."]}, "run_times": {"this_property": ["r²SCAN single point with electric field gradients (10 atoms, 2,888 k-points): 19 s on 16 vCPUs (AMD EPYC).", "r²SCAN single point with electric field gradients (10 atoms, 1,350 k-points): 28 s on 4 vCPUs (AMD EPYC).", "Together these used 6.9 vCPU-minutes."]}}